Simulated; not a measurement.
{"formula": "Ca2Ge", "space_group": "Fm-3m", "property": "point defect", "of": {"defect": "Ca vacancy"}, "method": {"name": "HSE06 supercell at one k-point, with the atoms held where r²SCAN left them after a search in PBEsol, and corrected for its size", "program": "VASP 6.6.1, with our DFT code for the band gap and the permittivities, and pydefect 0.10.1 for the correction"}, "notes": ["VASP then ran HSE06 on six of the defect's structures and on the perfect cell, with the atoms held. Those are the states that were stable in r²SCAN or might become so, and the hybrid hasn't tested any other charge. The valence-band top is the perfect cell's highest level, moved by r²SCAN's step from its k-point to the true top, and the gap of 1.0 eV is HSE06's by our DFT code."], "caution": "Some of these results are doubtful; see the notes after them.", "values": {"host_band_gap_eV": 1.03, "stable_charges": [3, 2, 0, -1, -2], "transition_levels": [{"charges": "+3/+2", "above_valence_band_eV": 0.13, "below_conduction_band_eV": 0.9}, {"charges": "+2/0", "above_valence_band_eV": 0.34, "below_conduction_band_eV": 0.69}, {"charges": "0/-1", "above_valence_band_eV": 0.51, "below_conduction_band_eV": 0.52}, {"charges": "-1/-2", "above_valence_band_eV": 0.59, "below_conduction_band_eV": 0.44}]}, "structure": {"cell": {"a": 7.172}, "sites": [["Ca", "8c", 0.25, 0.25, 0.25], ["Ge", "4a", 0, 0, 0]], "relaxed_in": "r²SCAN", "starting_structure": "a calculated one from the Materials Project"}, "ground_state": {"method": "r²SCAN", "program": "our DFT code", "energy_above_hull_meV_per_atom": 0, "magnetic_order": "none"}, "notes_on_the_results": {"notes": ["Charges from +4 to −2 were calculated, in a supercell of 48 atoms whose images lie 12.4 Å apart. There, at one mean-value k-point, away from Γ, VASP relaxed 27 defect structures with PBEsol, and then, with r²SCAN, the best at each charge that the defect held. A relaxation stops, often at its first step in the second functional, once it is predicted to gain under 4 meV more in the first or 8 meV in the second, and that gain is counted. One that runs out of steps may have up to 50 meV left. The size correction (after Kumagai and Oba) uses a static permittivity of 15.9.", "A hybrid can put a charge's structures and spins in another order than r²SCAN does, and tends to favour bonds between anions. So any other one that r²SCAN had relaxed was to be repeated too, if by r²SCAN's differences of energy it would come within 0.2 eV of being stable in HSE06, within 0.5 eV at a charge that HSE06 hadn't yet run, or within 0.8 eV where it has more such bonds than r²SCAN's choice. None came so near.", "As the Fermi level rises through the gap, the defect's charge goes from +3 to +2, then 0, then −1, then −2. (+3/+2) lies 0.13 eV above the valence-band top and 0.90 eV below the conduction-band bottom. (+2/0) lies 0.34 eV above the valence-band top and 0.69 eV below the conduction-band bottom. It takes more than one electron at once (negative U), and there the charge +1 lies 0.44 eV higher. (0/−1) lies 0.51 eV above the valence-band top and 0.52 eV below the conduction-band bottom. (−1/−2) lies 0.59 eV above the valence-band top and 0.44 eV below the conduction-band bottom.", "At a charge of −2, its 4 nearest Ge (at first 3.11 Å away) move about 0.2 Å outwards, and its 6 nearest Ca (at first 3.59 Å away) move about 0.3 Å inwards. At a charge of −1, with one unpaired electron and 54% of the atoms' spin on two Ge, its 4 nearest Ge (at first 3.11 Å away) move about 0.2 Å outwards, and its 6 nearest Ca (at first 3.59 Å away) move about 0.3 Å inwards. At a charge of 0, with two unpaired electrons and 60% of the atoms' spin on four Ge, its 4 nearest Ge (at first 3.11 Å away) move about 0.2 Å outwards, and its 6 nearest Ca (at first 3.59 Å away) move about 0.25 Å inwards. At a charge of +2, one Ge atom nearby moves 3.3 Å, into the empty site, and then has 3 Ge at 2.84 to 2.87 Å and 6 Ca at 3.31 to 3.46 Å. At a charge of +3, with one unpaired electron, one Ge atom nearby moves 3.3 Å, into the empty site, and then has 3 Ge at 2.87 Å and 6 Ca at 3.41 to 3.46 Å.", "At a charge of 0 and −1 a carrier has a wide orbital, which in so small a cell gains up to 0.09 eV too much by exchange with itself, so it may be bound that much less.", "Where this defect's charge is +3 or +2, an atom has left its site, or a carrier lies some way off, so the defect has no clear centre. The size correction's point charge is then put at whichever of several places, among the defect's parts, makes the correction largest. One point charge describes so extended a defect only roughly, so those energies and their levels are less sure.", "At a charge of 0 or above, the vacancy's holes can bond the anions around it in many ways. So further starting structures brought those anions together, or moved one towards the empty site. The most promising new structures, if any, were also relaxed in r²SCAN, and count where it finds them clearly lower. A still lower one isn't ruled out. That near the valence-band top, and at so high a charge, (+3/+2) may not lie in the gap at all, given the error of the correction for the cell's size.", "Each charge's spin was chosen at a k-point that splits degenerate levels, and in PBEsol unless another came close there, so a higher one may be the true one. At a charge of +2 and +3 it has in effect become Ge on Ca's site beside a vacancy of Ge. No barrier to that change was calculated, so a plain vacancy may persist, with other levels. Only the nearest neighbours are listed, so longer bonds may be left out.", "The charge −1 is stable by only 0.04 eV, which is within this method's error, so it may not be stable at all.", "The remaining notes are on the crystal's structure and ground state.", "At its size, the gap in r²SCAN is typically 20 to 40% too narrow, by our tests, and can be under half the real one."], "on_the_method": {"known_error": "This sort of defect wasn't checked systematically, but donors' levels deeper than 0.1 eV were 0.3 eV from measured ones on average, and anion vacancies' 0.5 eV."}}, "run_times": {"this_property": ["Our DFT code, r²SCAN single point (3 atoms, 5×5×5 k-mesh): 4 s on 4 vCPUs (Intel Xeon).", "Our DFT code, HSE06 single point with band energies (3 atoms, 6×6×6 k-mesh, bands at 2 k-points): 12 s on 16 vCPUs (Intel Xeon).", "Our DFT code, r²SCAN single point with band energies (3 atoms, 6×6×6 k-mesh, bands at 4 k-points): 5 s on 4 vCPUs (Intel Xeon).", "Our DFT code, r²SCAN DFPT Γ-point phonons, permittivity and Born charges with their ground state (3 atoms, 6×6×6 k-mesh, further k-points of its own for the field's response): 25 s on 4 vCPUs (Intel Xeon).", "pydefect, finite-size charge corrections, 35 runs: 1 to 3 s each on 4 vCPUs, summing to 76 s.", "Its runs, timed or not, include those on the perfect crystal, and the semilocal search for the defect's structures."]}}